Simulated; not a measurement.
{"formula": "RbCaFe4As4", "space_group": "P4/mmm", "property": "surface energy and work function", "of": {"face": "(1 0 1)", "termination": "As, with As at 0.18 Å and Fe at 0.41 Å beneath it as cut"}, "method": {"name": "r²SCAN on a slab", "program": "dft", "known_error": "In our r²SCAN tests on four faces of Fe and Ni, work functions were 0.25 to 1.0 eV too low, and Fe's mean surface energy matched measurement; other magnets' are untested."}, "notes": ["The slab was started in the crystal's magnetic order, and no other was tried at the face.", "The surface stress is rough: in our test on one face of a metal, it went from 0.8 to 1.9 N/m with the mesh and the thickness.", "The moments are sizes, for each element's outermost atoms, however deep those lie. Each is within a sphere whose radius is about 0.4 of its atom's shortest bond, so a change in that bond at the face changes the value by that alone.", "The cut breaks 7.3 Ca–As (3.16 to 3.24 Å), 7.3 Fe–As (2.41 to 2.44 Å), 7.3 Fe–Fe (2.72 to 2.81 Å) and 7.3 Rb–As (3.53 to 3.60 Å) bonds per nm², for the two new faces together.", "The slab is bare and stoichiometric. A learned potential (PET-OMat) chose its cut and starting positions, from which r²SCAN relaxed it. A reconstruction may have been missed, and no other thickness was tried.", "The remaining notes are on the crystal's structure and ground state.", "r²SCAN puts the magnetic metals Cr, Fe and Co too low in energy beside many of their compounds, so one that has been made can seem unstable, most of all where that element is among its competing phases.", "In square sheets of Fe in tetrahedra, r²SCAN gives moments that are too large, and often a gap. Real crystals with such sheets are mostly metals, with smaller moments or, as in FeSe and LiFeAs, no magnetic order.", "r²SCAN can give a metal moments that are too large, or that the real one lacks, and can choose the wrong order."], "caution": "The crystal's structure or ground state is in some doubt; see the notes after the results.", "structure": {"cell": {"a": 3.911, "c": 13.468}, "sites": [["Rb", "1a", 0, 0, 0], ["Ca", "1d", 0.5, 0.5, 0.5], ["Fe", "4i", 0, 0.5, 0.272], ["As", "2g", 0, 0, 0.3804], ["As", "2h", 0.5, 0.5, 0.1669]], "relaxed_in": "r²SCAN", "starting_structure": "a calculated one from the Materials Project", "slab": {"atoms": 60, "thickness_A": 11.3, "surface_cell": {"a": 7.82, "b": 14.52, "gamma": 74.9}}}, "values": {"surface_energy_J_per_m2": 0.77, "work_function_eV": 4.38, "tensile_surface_stress_averaged_over_directions_N_per_m": 0.1, "outer_atoms_move_out_from_slab_middle_A": {"As": -0.09}, "moment_within_spheres_of_topmost_atoms_μB": {"Fe": 2.97}, "their_moment_within_spheres_in_the_crystal_μB": {"Fe": 2.85}}, "ground_state": {"method": "r²SCAN", "program": "dft", "energy_above_hull_meV_per_atom": 25, "magnetic_order": "antiferromagnetic"}, "notes_on_the_results": {"notes": ["The remaining notes are on the crystal's structure and ground state.", "In its magnetic order, a distortion strains the crystal by up to 1.7%, which is averaged out in the structure that is given."]}, "run_times": {"this_property": ["The learned potential PET-OMat, first guess at the structure, which DFT may not use (20 atoms): 6 s on 4 vCPUs (AMD EPYC).", "The learned potential PET-OMat, screening and relaxations of candidate slabs, 3 runs (at most 96 atoms): from 53 s (1 face) to 1.9 min (8 faces) on 16 vCPUs, summing to 3.8 min.", "r²SCAN relaxation in a fixed cell, 4 runs (spin-polarised, cell with vacuum): from 91 s (20 atoms, 49 k-points, 4 steps) to 32 min (60 atoms, 15 k-points, 12 steps) on 16 vCPUs (Intel Xeon), summing to 45 min.", "r²SCAN single point, 7 runs (spin-polarised): from 52 s (20 atoms, 500 k-points) to 12 min (60 atoms, 28 k-points, cell with vacuum) on 16 vCPUs (Intel Xeon), summing to 31 min.", "Together these used 21 vCPU-hours.", "These runs were for 4 cuts of its faces together."]}}